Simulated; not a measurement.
{"formula": "Lu5In3", "space_group": "P6_3/mcm", "property": "relaxed structure and ground state", "method": {"name": "RPBE", "program": "dft", "in_general": "The crystal is relaxed with density functional theory in a plane-wave PAW code, using RPBE, a GGA functional, with spin. DFT starts from a learned potential's guess (PET-MAD or PET-OMat) where that lies near the starting structure, and from the starting structure too where the guess goes far. A few collinear magnetic orders are tried wherever a moment survives, and the relaxation keeps the starting symmetry unless such an order lowers it. All this is at 0 K, for perfectly ordered crystals, without zero-point energy, spin–orbit coupling, a Hubbard U or long-range dispersion forces."}, "values": {"volume_Å3_per_atom": 28.25, "density_g_per_cm3": 8.96, "formation_energy_eV_per_atom": -0.323, "band_gap_eV": 0.0, "magnetic_order": "none"}, "structure": {"cell": {"a": 8.975, "c": 6.481}, "sites": [["Lu", "4d", "1/3", "2/3", 0], ["Lu", "6g", 0.2365, 0, 0.25], ["In", "6g", 0.5987, 0, 0.25]], "relaxed_in": "RPBE", "starting_structure": "a calculated one from the Materials Project", "before_relaxation": {"space_group": "P6_3/mcm", "cell": {"a": 8.863, "c": 6.501}, "sites": [["Lu", "4d", "1/3", "2/3", 0], ["Lu", "6g", 0.2491, 0, 0.25], ["In", "6g", 0.6073, 0, 0.25]]}}, "notes_on_the_results": {"notes": ["Relaxed Lu₅In₃: space group P6_3/mcm, 16 atoms in the primitive cell, 28.25 Å³ per atom, 8.96 g/cm³", "Neighbours: Lu1 has 6 In at 3.18 Å and 8 Lu (2 at 3.24 and 6 at 3.86 Å). Lu2 has 5 In (2 at 3.14, 1 at 3.25 and 2 at 3.56 Å) and 10 Lu (2 at 3.68, 4 at 3.86 and 4 at 3.87 Å). In has 9 Lu at 3.14 to 3.56 Å and 2 In at 3.69 Å.", "Formation energy: −0.323 eV per atom, from hcp Lu (space group P6_3/mmc) and tetragonal In (space group I4/mmm).", "Magnetism: no moments. No lower state came from starting with parallel or opposed spins.", "Band gap (RPBE): none, so it is a metal. The density of states at the Fermi level, averaged over about 0.1 eV, is 1.15 per eV per atom."]}, "run_times": {"this_calculation": ["RPBE single point, 13 runs (16 atoms): from 11 s (96 k-points, light settings) to 81 s (96 k-points, spin-polarised, light settings) on 4 vCPUs, summing to 10 min.", "RPBE single point, 4 runs (spin-polarised, light settings): from 13 s to 57 s (both of those: 32 atoms, 48 k-points) on 16 vCPUs, summing to 2.6 min.", "RPBE relaxation (16 atoms, 150 k-points, 6 steps): 16 s on 16 vCPUs (Intel Xeon).", "RPBE single point with band energies (16 atoms, 150 k-points, bands at 68 k-points): 13 s on 16 vCPUs (AMD EPYC).", "Together these used 91 vCPU-minutes."]}}